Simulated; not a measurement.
{"material": "amorphous Hf₀.₈Zr₀.₂O₂ on 4H-SiC", "family": "amorphous insulators on GaN and silicon carbide", "design": {"channel": "4H-SiC", "host": "Hf", "guest": "Zr", "share": 0.2, "nitrogen": 0}, "what": "one periodic stack of amorphous Hf₀.₈Zr₀.₂O₂ and 4H-SiC(0001), with two interfaces", "formula": "Hf24Zr6C120H24O72Si120", "method": "Quenched from the melt with the learned potential PET-MAD, and partly relaxed in r²SCAN with the channel's inner planes held. The barriers use this stack's line-up, HSE06 edges for the channel, and dielectric-dependent PBE0 edges for the vibrating glass. The channel is two mirrored halves, whose backs are capped with hydrogen and face each other across a gap.", "check_against_measurements": {"summary": "Barriers for holes were compared with 18 photoemission values from three groups, mostly of simple oxides on GaN. A change of insulator within one group's values was 0.63 eV off, against 1.03 eV for predicting no change, but among the metal oxides alone it was hardly better than predicting no change. Barriers for electrons failed the same check (1.6 eV off, no better than no change), and oxynitrides, the interface's own dipole and the other properties are unchecked.", "properties": {"barrier for holes": {"bar": "missed, with an error in a change of 0.63 eV, where 0.5 was allowed and predicting no change gives 1.03", "least_change_taken_as_resolved": "0.65 eV"}}, "failed": {"barrier for electrons": "an error in a change of 1.63 eV, against a bar of 0.50 and 1.60 for predicting no change"}}, "known_limit": "Against 12 measured cases on GaN and SiC, ten of this method's conduction edges were within about 0.8 eV, as often high as low. MgO's was about 3 eV too low, and that of an oxide of Al and Ti 1.5 eV too high. So a change in the barrier for electrons between insulators was no better than predicting none.", "caveats": ["By our own rule, a cell is partly crystallised if its cations' strongest Bragg peak is over half a perfect crystal's. Glassy ones have 0.15 to 0.4 of it, and some lie between.", "The hybrid's gaps of these glasses can miss those of real films by about 2 eV either way. Silica's is 9.9 eV against a measured 8.9 (Afanas'ev and Stesmans, 2000), and MgO's barriers on GaN are 2.3 eV for holes and 0.1 for electrons, against a measured 1.2 and 2.8 (Supardan and colleagues, 2019)."], "against_photoemission": "This very pair wasn't compared. In the check's HfO₂ on 4H-SiC, the insulator's conduction edge over the channel's valence edge is 0.23 eV above one group's measured value, and the barrier for holes is 0.57 eV above one group's measured value. This design may miss by another amount.", "quench_ps": 13.8, "partly_crystallised": false, "strongest_bragg_peak_of_the_cations": 0.28, "barriers_ev": {"electrons": 0.857, "holes": 2.07}, "r2scan_gap_at_one_k_point_ev": 3.098, "largest_force_left_ev_angstrom": 0.057, "structure_from_learned_potential": {"lattice_angstrom": [[9.228, 5.328, 0.0], [-9.228, 5.328, 0.0], [0.0, 0.0, 43.688]], "sites_fractional": [["Si", 0.9976, 0.4962, 0.6245], ["Si", 0.1672, 0.8312, 0.6279], ["Si", 0.0026, 0.0002, 0.6285], ["Si", 0.1655, 0.3338, 0.628], ["Si", 0.3313, 0.666, 0.6254], ["Si", 0.3358, 0.1713, 0.6288], ["Si", 0.4988, 0.5037, 0.6268], ["Si", 0.6705, 0.8348, 0.6287], ["Si", 0.5021, 0.0001, 0.6286], ["Si", 0.665, 0.3346, 0.6273], ["Si", 0.8373, 0.6678, 0.6268], ["Si", 0.8329, 0.1666, 0.6271], ["C", 0.1648, 0.6659, 0.6118], ["C", 0.3346, 0.0016, 0.6149], ["C", 0.1673, 0.1674, 0.6141], ["C", 0.3313, 0.4987, 0.6123], ["C", 0.5027, 0.8339, 0.6135], ["C", 0.4994, 0.3358, 0.6129], ["C", 0.6689, 0.6685, 0.6135], ["C", 0.8355, 0.0003, 0.6137], ["C", 0.6664, 0.1675, 0.6133], ["C", 0.8321, 0.4997, 0.6123], ["C", 0.0029, 0.8354, 0.613], ["C", 0.9998, 0.3309, 0.6122], ["Si", 0.1662, 0.6668, 0.5691], ["Si", 0.3336, 0.0005, 0.5706], ["Si", 0.1667, 0.1667, 0.5703], ["Si", 0.3327, 0.4992, 0.5694], ["Si", 0.5011, 0.8338, 0.57], ["Si", 0.4995, 0.3335, 0.5698], ["Si", 0.667, 0.6672, 0.5699], ["Si", 0.8337, 0.9998, 0.5701], ["Si", 0.6664, 0.1667, 0.57], ["Si", 0.8327, 0.4999, 0.5693], ["Si", 0.0007, 0.8341, 0.5698], ["Si", 0.0001, 0.3325, 0.5693], ["C", 0.1667, 0.5, 0.5554], ["C", 0.3333, 0.8333, 0.5554], ["C", 0.1667, 1.0, 0.5554], ["C", 0.3333, 0.3333, 0.5554], ["C", 0.5, 0.6667, 0.5554], ["C", 0.5, 0.1667, 0.5554], ["C", 0.6667, 0.5, 0.5554], ["C", 0.8333, 0.8333, 0.5554], ["C", 0.6667, 1.0, 0.5554], ["C", 0.8333, 0.3333, 0.5554], ["C", 0.0, 0.6667, 0.5554], ["C", 0.0, 0.1667, 0.5554], ["Si", 0.1667, 0.5, 0.512], ["Si", 0.3333, 0.8333, 0.512], ["Si", 0.1667, 1.0, 0.512], ["Si", 0.3333, 0.3333, 0.512], ["Si", 0.5, 0.6667, 0.512], ["Si", 0.5, 0.1667, 0.512], ["Si", 0.6667, 0.5, 0.512], ["Si", 0.8333, 0.8333, 0.512], ["Si", 0.6667, 1.0, 0.512], ["Si", 0.8333, 0.3333, 0.512], ["Si", 0.0, 0.6667, 0.512], ["Si", 0.0, 0.1667, 0.512], ["C", 0.1667, 0.6667, 0.4976], ["C", 0.3333, 0.0, 0.4976], ["C", 0.1667, 0.1667, 0.4976], ["C", 0.3333, 0.5, 0.4976], ["C", 0.5, 0.8333, 0.4976], ["C", 0.5, 0.3333, 0.4976], ["C", 0.6667, 0.6667, 0.4976], ["C", 0.8333, 0.0, 0.4976], ["C", 0.6667, 0.1667, 0.4976], ["C", 0.8333, 0.5, 0.4976], ["C", 0.0, 0.8333, 0.4976], ["C", 0.0, 0.3333, 0.4976], ["Si", 0.1667, 0.6667, 0.4544], ["Si", 0.3333, 0.0, 0.4544], ["Si", 0.1667, 0.1667, 0.4544], ["Si", 0.3333, 0.5, 0.4544], ["Si", 0.5, 0.8333, 0.4544], ["Si", 0.5, 0.3333, 0.4544], ["Si", 0.6667, 0.6667, 0.4544], ["Si", 0.8333, 0.0, 0.4544], ["Si", 0.6667, 0.1667, 0.4544], ["Si", 0.8333, 0.5, 0.4544], ["Si", 0.0, 0.8333, 0.4544], ["Si", 0.0, 0.3333, 0.4544], ["C", 1.0, 0.5, 0.4401], ["C", 0.1667, 0.8333, 0.4401], ["C", 0.0, 0.0, 0.4401], ["C", 0.1667, 0.3333, 0.4401], ["C", 0.3333, 0.6667, 0.4401], ["C", 0.3333, 0.1667, 0.4401], ["C", 0.5, 0.5, 0.4401], ["C", 0.6667, 0.8333, 0.4401], ["C", 0.5, 1.0, 0.4401], ["C", 0.6667, 0.3333, 0.4401], ["C", 0.8333, 0.6667, 0.4401], ["C", 0.8333, 0.1667, 0.4401], ["Si", 1.0, 0.5, 0.3967], ["Si", 0.1667, 0.8333, 0.3967], ["Si", 0.0, 0.0, 0.3967], ["Si", 0.1667, 0.3333, 0.3967], ["Si", 0.3333, 0.6667, 0.3967], ["Si", 0.3333, 0.1667, 0.3967], ["Si", 0.5, 0.5, 0.3967], ["Si", 0.6667, 0.8333, 0.3967], ["Si", 0.5, 1.0, 0.3967], ["Si", 0.6667, 0.3333, 0.3967], ["Si", 0.8333, 0.6667, 0.3967], ["Si", 0.8333, 0.1667, 0.3967], ["C", 0.1667, 0.6667, 0.3823], ["C", 0.3333, 0.0, 0.3823], ["C", 0.1667, 0.1667, 0.3823], ["C", 0.3333, 0.5, 0.3823], ["C", 0.5, 0.8333, 0.3823], ["C", 0.5, 0.3333, 0.3823], ["C", 0.6667, 0.6667, 0.3823], ["C", 0.8333, 0.0, 0.3823], ["C", 0.6667, 0.1667, 0.3823], ["C", 0.8333, 0.5, 0.3823], ["C", 0.0, 0.8333, 0.3823], ["C", 0.0, 0.3333, 0.3823], ["H", 0.1667, 0.6667, 0.3578], ["H", 0.3333, 0.0, 0.3578], ["H", 0.1667, 0.1667, 0.3578], ["H", 0.3333, 0.5, 0.3578], ["H", 0.5, 0.8333, 0.3578], ["H", 0.5, 0.3333, 0.3578], ["H", 0.6667, 0.6667, 0.3578], ["H", 0.8333, 0.0, 0.3578], ["H", 0.6667, 0.1667, 0.3578], ["H", 0.8333, 0.5, 0.3578], ["H", 0.0, 0.8333, 0.3578], ["H", 0.0, 0.3333, 0.3578], ["Si", 0.9985, 0.4999, 0.0006], ["Si", 0.1654, 0.8358, 0.002], ["Si", 0.0022, 0.0009, 0.9984], ["Si", 0.1572, 0.3325, 0.9967], ["Si", 0.3296, 0.6676, 0.9995], ["Si", 0.3366, 0.1677, 0.001], ["Si", 0.4942, 0.4979, 0.001], ["Si", 0.6656, 0.8303, 0.0011], ["Si", 0.5025, 0.0, 0.0005], ["Si", 0.6649, 0.3368, 0.0018], ["Si", 0.8294, 0.6665, 0.9995], ["Si", 0.8283, 0.1661, 0.9997], ["C", 0.1641, 0.6673, 0.0148], ["C", 0.3352, 0.0003, 0.015], ["C", 0.1671, 0.1694, 0.0127], ["C", 0.326, 0.4981, 0.013], ["C", 0.4992, 0.8323, 0.0142], ["C", 0.4978, 0.3343, 0.0156], ["C", 0.6635, 0.6646, 0.0152], ["C", 0.8336, 0.0005, 0.0131], ["C", 0.6651, 0.1677, 0.015], ["C", 0.8334, 0.5025, 0.0143], ["C", 0.9969, 0.8337, 0.0142], ["C", 0.995, 0.3316, 0.0142], ["Si", 0.1662, 0.6665, 0.0578], ["Si", 0.334, 0.0002, 0.058], ["Si", 0.1667, 0.1677, 0.0568], ["Si", 0.3313, 0.4992, 0.0569], ["Si", 0.4997, 0.8329, 0.0576], ["Si", 0.4994, 0.3334, 0.0582], ["Si", 0.6663, 0.6663, 0.0579], ["Si", 0.8339, 0.0003, 0.0572], ["Si", 0.6666, 0.1668, 0.0579], ["Si", 0.8337, 0.5008, 0.0577], ["Si", 0.999, 0.8334, 0.0575], ["Si", 0.9993, 0.3329, 0.0574], ["C", 0.1667, 0.5, 0.0719], ["C", 0.3333, 0.8333, 0.0719], ["C", 0.1667, 1.0, 0.0719], ["C", 0.3333, 0.3333, 0.0719], ["C", 0.5, 0.6667, 0.0719], ["C", 0.5, 0.1667, 0.0719], ["C", 0.6667, 0.5, 0.0719], ["C", 0.8333, 0.8333, 0.0719], ["C", 0.6667, 1.0, 0.0719], ["C", 0.8333, 0.3333, 0.0719], ["C", 0.0, 0.6667, 0.0719], ["C", 0.0, 0.1667, 0.0719], ["Si", 0.1667, 0.5, 0.1153], ["Si", 0.3333, 0.8333, 0.1153], ["Si", 0.1667, 1.0, 0.1153], ["Si", 0.3333, 0.3333, 0.1153], ["Si", 0.5, 0.6667, 0.1153], ["Si", 0.5, 0.1667, 0.1153], ["Si", 0.6667, 0.5, 0.1153], ["Si", 0.8333, 0.8333, 0.1153], ["Si", 0.6667, 1.0, 0.1153], ["Si", 0.8333, 0.3333, 0.1153], ["Si", 0.0, 0.6667, 0.1153], ["Si", 0.0, 0.1667, 0.1153], ["C", 0.1667, 0.6667, 0.1297], ["C", 0.3333, 0.0, 0.1297], ["C", 0.1667, 0.1667, 0.1297], ["C", 0.3333, 0.5, 0.1297], ["C", 0.5, 0.8333, 0.1297], ["C", 0.5, 0.3333, 0.1297], ["C", 0.6667, 0.6667, 0.1297], ["C", 0.8333, 0.0, 0.1297], ["C", 0.6667, 0.1667, 0.1297], ["C", 0.8333, 0.5, 0.1297], ["C", 0.0, 0.8333, 0.1297], ["C", 0.0, 0.3333, 0.1297], ["Si", 0.1667, 0.6667, 0.1729], ["Si", 0.3333, 0.0, 0.1729], ["Si", 0.1667, 0.1667, 0.1729], ["Si", 0.3333, 0.5, 0.1729], ["Si", 0.5, 0.8333, 0.1729], ["Si", 0.5, 0.3333, 0.1729], ["Si", 0.6667, 0.6667, 0.1729], ["Si", 0.8333, 0.0, 0.1729], ["Si", 0.6667, 0.1667, 0.1729], ["Si", 0.8333, 0.5, 0.1729], ["Si", 0.0, 0.8333, 0.1729], ["Si", 0.0, 0.3333, 0.1729], ["C", 1.0, 0.5, 0.1872], ["C", 0.1667, 0.8333, 0.1872], ["C", 0.0, 0.0, 0.1872], ["C", 0.1667, 0.3333, 0.1872], ["C", 0.3333, 0.6667, 0.1872], ["C", 0.3333, 0.1667, 0.1872], ["C", 0.5, 0.5, 0.1872], ["C", 0.6667, 0.8333, 0.1872], ["C", 0.5, 1.0, 0.1872], ["C", 0.6667, 0.3333, 0.1872], ["C", 0.8333, 0.6667, 0.1872], ["C", 0.8333, 0.1667, 0.1872], ["Si", 1.0, 0.5, 0.2305], ["Si", 0.1667, 0.8333, 0.2305], ["Si", 0.0, 0.0, 0.2305], ["Si", 0.1667, 0.3333, 0.2305], ["Si", 0.3333, 0.6667, 0.2305], ["Si", 0.3333, 0.1667, 0.2305], ["Si", 0.5, 0.5, 0.2305], ["Si", 0.6667, 0.8333, 0.2305], ["Si", 0.5, 1.0, 0.2305], ["Si", 0.6667, 0.3333, 0.2305], ["Si", 0.8333, 0.6667, 0.2305], ["Si", 0.8333, 0.1667, 0.2305], ["C", 0.1667, 0.6667, 0.245], ["C", 0.3333, 0.0, 0.245], ["C", 0.1667, 0.1667, 0.245], ["C", 0.3333, 0.5, 0.245], ["C", 0.5, 0.8333, 0.245], ["C", 0.5, 0.3333, 0.245], ["C", 0.6667, 0.6667, 0.245], ["C", 0.8333, 0.0, 0.245], ["C", 0.6667, 0.1667, 0.245], ["C", 0.8333, 0.5, 0.245], ["C", 0.0, 0.8333, 0.245], ["C", 0.0, 0.3333, 0.245], ["H", 0.1667, 0.6667, 0.2695], ["H", 0.3333, 0.0, 0.2695], ["H", 0.1667, 0.1667, 0.2695], ["H", 0.3333, 0.5, 0.2695], ["H", 0.5, 0.8333, 0.2695], ["H", 0.5, 0.3333, 0.2695], ["H", 0.6667, 0.6667, 0.2695], ["H", 0.8333, 0.0, 0.2695], ["H", 0.6667, 0.1667, 0.2695], ["H", 0.8333, 0.5, 0.2695], ["H", 0.0, 0.8333, 0.2695], ["H", 0.0, 0.3333, 0.2695], ["O", 0.9846, 0.4792, 0.662], ["O", 0.9816, 0.7315, 0.7213], ["O", 0.469, 0.4689, 0.8395], ["Hf", 0.9691, 0.3258, 0.9302], ["Zr", 0.5406, 0.3862, 0.6948], ["Hf", 0.795, 0.5307, 0.7463], ["O", 0.1899, 0.1748, 0.9017], ["O", 0.5513, 0.5978, 0.7711], ["O", 0.878, 0.11, 0.9097], ["O", 0.2788, 0.3621, 0.7854], ["O", 0.0056, 0.5408, 0.907], ["O", 0.0147, 0.6223, 0.7773], ["O", 0.472, 0.4824, 0.8987], ["O", 0.1683, 0.8459, 0.9644], ["O", 0.7833, 0.1436, 0.7216], ["O", 0.2862, 0.7018, 0.898], ["Hf", 0.0619, 0.6398, 0.6931], ["Hf", 0.6023, 0.6492, 0.8667], ["O", 0.0074, 0.502, 0.9625], ["O", 0.317, 0.6776, 0.9623], ["O", 0.1857, 0.8718, 0.9081], ["Hf", 0.4798, 0.4213, 0.7955], ["O", 0.8126, 0.6641, 0.9622], ["Hf", 0.099, 0.3084, 0.8069], ["O", 0.7659, 0.2985, 0.9139], ["Hf", 0.0572, 0.8754, 0.7588], ["Zr", 0.8339, 0.8051, 0.6968], ["O", 0.1502, 0.5276, 0.7113], ["Hf", 0.9483, 0.3138, 0.698], ["O", 0.9215, 0.1528, 0.8345], ["Zr", 0.5506, 0.7718, 0.7602], ["O", 0.4911, 0.5134, 0.6646], ["O", 0.3339, 0.0606, 0.8514], ["O", 0.122, 0.326, 0.9596], ["Hf", 0.7957, 0.9251, 0.8276], ["O", 0.9332, 0.5484, 0.8495], ["Zr", 0.1691, 0.6912, 0.9363], ["O", 0.375, 0.7363, 0.7822], ["O", 0.0695, 0.8339, 0.8154], ["Hf", 0.0218, 0.1448, 0.8743], ["O", 0.1451, 0.5054, 0.8232], ["O", 0.6659, 0.8217, 0.963], ["Hf", 0.6443, 0.633, 0.9362], ["O", 0.2616, 0.0639, 0.7271], ["O", 0.689, 0.8444, 0.667], ["Hf", 0.3933, 0.295, 0.8749], ["Hf", 0.4325, 0.1047, 0.7511], ["O", 0.8523, 0.6776, 0.6641], ["O", 0.7292, 0.8823, 0.726], ["Hf", 0.6869, 0.9664, 0.9283], ["O", 0.4661, 0.7219, 0.7162], ["O", 0.6541, 0.3384, 0.9649], ["O", 0.5146, 0.9965, 0.6658], ["O", 0.5793, 0.3113, 0.7357], ["Hf", 0.3535, 0.9231, 0.8801], ["O", 0.6534, 0.3411, 0.6645], ["O", 0.992, 0.971, 0.7255], ["O", 0.6916, 0.586, 0.7144], ["O", 0.6104, 0.828, 0.8483], ["O", 0.7085, 0.464, 0.7899], ["O", 0.815, 0.1616, 0.9616], ["O", 0.0091, 0.9981, 0.667], ["O", 0.8326, 0.1683, 0.6646], ["Hf", 0.7927, 0.4629, 0.8853], ["Hf", 0.8763, 0.6383, 0.8119], ["O", 0.2585, 0.7706, 0.8454], ["O", 0.6003, 0.3411, 0.8685], ["O", 0.1596, 0.3343, 0.6662], ["Hf", 0.1299, 0.5636, 0.8676], ["O", 0.32, 0.6569, 0.6621], ["O", 0.3472, 0.3601, 0.712], ["O", 0.0225, 0.0037, 0.9609], ["Hf", 0.8948, 0.0758, 0.7506], ["Hf", 0.1731, 0.1536, 0.6986], ["O", 0.7532, 0.7029, 0.8329], ["O", 0.1601, 0.8089, 0.6651], ["O", 0.5223, 0.0064, 0.9625], ["O", 0.8827, 0.4505, 0.7171], ["O", 0.4029, 0.142, 0.9068], ["Zr", 0.563, 0.1797, 0.9347], ["O", 0.5086, 0.9792, 0.7367], ["O", 0.9579, 0.2537, 0.7751], ["O", 0.5471, 0.0002, 0.904], ["Hf", 0.2058, 0.7217, 0.8005], ["O", 0.9305, 0.9435, 0.8623], ["O", 0.7362, 0.9386, 0.7837], ["Zr", 0.1892, 0.0379, 0.9335], ["O", 0.3516, 0.1574, 0.9634], ["O", 0.0548, 0.0437, 0.7841], ["Hf", 0.2192, 0.0562, 0.815], ["O", 0.8543, 0.7335, 0.771], ["O", 0.4936, 0.4983, 0.9639], ["Hf", 0.3321, 0.5369, 0.6952], ["O", 0.6377, 0.7809, 0.9069], ["O", 0.7504, 0.6159, 0.8973], ["O", 0.409, 0.1974, 0.7916], ["O", 0.2625, 0.9271, 0.7779], ["O", 0.0545, 0.2282, 0.7197], ["Hf", 0.6164, 0.9632, 0.7], ["O", 0.0782, 0.3652, 0.8869], ["O", 0.2016, 0.2148, 0.8413], ["O", 0.3396, 0.1908, 0.6666]]}, "structure_after_r2scan": {"lattice_angstrom": [[9.228, 5.328, 0.0], [-9.228, 5.328, 0.0], [0.0, 0.0, 43.688]], "sites_fractional": [["Si", 0.999, 0.497, 0.6247], ["Si", 0.1672, 0.8308, 0.6275], ["Si", 0.0035, 0.9994, 0.6281], ["Si", 0.1657, 0.3325, 0.6277], ["Si", 0.3306, 0.6655, 0.6267], ["Si", 0.3364, 0.1693, 0.628], ["Si", 0.5003, 0.5027, 0.6264], ["Si", 0.671, 0.8342, 0.6284], ["Si", 0.5026, 0.9994, 0.6286], ["Si", 0.6661, 0.334, 0.6269], ["Si", 0.8368, 0.6678, 0.626], ["Si", 0.8324, 0.1657, 0.6272], ["C", 0.1658, 0.6655, 0.6118], ["C", 0.3353, 0.0004, 0.6145], ["C", 0.1679, 0.1667, 0.6137], ["C", 0.3321, 0.4991, 0.6128], ["C", 0.5018, 0.8323, 0.614], ["C", 0.5004, 0.3351, 0.6127], ["C", 0.6686, 0.6679, 0.6131], ["C", 0.8361, 0.0005, 0.6137], ["C", 0.6669, 0.1668, 0.6132], ["C", 0.8333, 0.4995, 0.6123], ["C", 0.003, 0.8349, 0.6126], ["C", 0.9994, 0.3303, 0.6125], ["Si", 0.1665, 0.6667, 0.5692], ["Si", 0.3337, 0.0001, 0.5704], ["Si", 0.1667, 0.1665, 0.5701], ["Si", 0.3328, 0.4995, 0.5697], ["Si", 0.5006, 0.8331, 0.5702], ["Si", 0.4998, 0.3334, 0.5697], ["Si", 0.6668, 0.6672, 0.5697], ["Si", 0.8339, 0.9999, 0.5701], ["Si", 0.6665, 0.1666, 0.5699], ["Si", 0.833, 0.4998, 0.5693], ["Si", 0.0008, 0.834, 0.5697], ["Si", 0.9998, 0.3323, 0.5694], ["C", 0.1667, 0.5, 0.5554], ["C", 0.3333, 0.8333, 0.5554], ["C", 0.1667, 1.0, 0.5554], ["C", 0.3333, 0.3333, 0.5554], ["C", 0.5, 0.6667, 0.5554], ["C", 0.5, 0.1667, 0.5554], ["C", 0.6667, 0.5, 0.5554], ["C", 0.8333, 0.8333, 0.5554], ["C", 0.6667, 1.0, 0.5554], ["C", 0.8333, 0.3333, 0.5554], ["C", 0.0, 0.6667, 0.5554], ["C", 0.0, 0.1667, 0.5554], ["Si", 0.1667, 0.5, 0.512], ["Si", 0.3333, 0.8333, 0.512], ["Si", 0.1667, 1.0, 0.512], ["Si", 0.3333, 0.3333, 0.512], ["Si", 0.5, 0.6667, 0.512], ["Si", 0.5, 0.1667, 0.512], ["Si", 0.6667, 0.5, 0.512], ["Si", 0.8333, 0.8333, 0.512], ["Si", 0.6667, 1.0, 0.512], ["Si", 0.8333, 0.3333, 0.512], ["Si", 0.0, 0.6667, 0.512], ["Si", 0.0, 0.1667, 0.512], ["C", 0.1667, 0.6667, 0.4976], ["C", 0.3333, 0.0, 0.4976], ["C", 0.1667, 0.1667, 0.4976], ["C", 0.3333, 0.5, 0.4976], ["C", 0.5, 0.8333, 0.4976], ["C", 0.5, 0.3333, 0.4976], ["C", 0.6667, 0.6667, 0.4976], ["C", 0.8333, 0.0, 0.4976], ["C", 0.6667, 0.1667, 0.4976], ["C", 0.8333, 0.5, 0.4976], ["C", 0.0, 0.8333, 0.4976], ["C", 0.0, 0.3333, 0.4976], ["Si", 0.1667, 0.6667, 0.4544], ["Si", 0.3333, 0.0, 0.4544], ["Si", 0.1667, 0.1667, 0.4544], ["Si", 0.3333, 0.5, 0.4544], ["Si", 0.5, 0.8333, 0.4544], ["Si", 0.5, 0.3333, 0.4544], ["Si", 0.6667, 0.6667, 0.4544], ["Si", 0.8333, 0.0, 0.4544], ["Si", 0.6667, 0.1667, 0.4544], ["Si", 0.8333, 0.5, 0.4544], ["Si", 0.0, 0.8333, 0.4544], ["Si", 0.0, 0.3333, 0.4544], ["C", 1.0, 0.5, 0.4401], ["C", 0.1667, 0.8333, 0.4401], ["C", 0.0, 0.0, 0.4401], ["C", 0.1667, 0.3333, 0.4401], ["C", 0.3333, 0.6667, 0.4401], ["C", 0.3333, 0.1667, 0.4401], ["C", 0.5, 0.5, 0.4401], ["C", 0.6667, 0.8333, 0.4401], ["C", 0.5, 1.0, 0.4401], ["C", 0.6667, 0.3333, 0.4401], ["C", 0.8333, 0.6667, 0.4401], ["C", 0.8333, 0.1667, 0.4401], ["Si", 1.0, 0.5, 0.3967], ["Si", 0.1667, 0.8333, 0.3967], ["Si", 0.0, 0.0, 0.3967], ["Si", 0.1667, 0.3333, 0.3967], ["Si", 0.3333, 0.6667, 0.3967], ["Si", 0.3333, 0.1667, 0.3967], ["Si", 0.5, 0.5, 0.3967], ["Si", 0.6667, 0.8333, 0.3967], ["Si", 0.5, 1.0, 0.3967], ["Si", 0.6667, 0.3333, 0.3967], ["Si", 0.8333, 0.6667, 0.3967], ["Si", 0.8333, 0.1667, 0.3967], ["C", 0.1667, 0.6667, 0.3823], ["C", 0.3333, 0.0, 0.3823], ["C", 0.1667, 0.1667, 0.3823], ["C", 0.3333, 0.5, 0.3823], ["C", 0.5, 0.8333, 0.3823], ["C", 0.5, 0.3333, 0.3823], ["C", 0.6667, 0.6667, 0.3823], ["C", 0.8333, 0.0, 0.3823], ["C", 0.6667, 0.1667, 0.3823], ["C", 0.8333, 0.5, 0.3823], ["C", 0.0, 0.8333, 0.3823], ["C", 0.0, 0.3333, 0.3823], ["H", 0.1667, 0.6667, 0.3578], ["H", 0.3333, 0.0, 0.3578], ["H", 0.1667, 0.1667, 0.3578], ["H", 0.3333, 0.5, 0.3578], ["H", 0.5, 0.8333, 0.3578], ["H", 0.5, 0.3333, 0.3578], ["H", 0.6667, 0.6667, 0.3578], ["H", 0.8333, 0.0, 0.3578], ["H", 0.6667, 0.1667, 0.3578], ["H", 0.8333, 0.5, 0.3578], ["H", 0.0, 0.8333, 0.3578], ["H", 0.0, 0.3333, 0.3578], ["Si", 0.9996, 0.4991, 0.0002], ["Si", 0.1657, 0.8346, 0.0019], ["Si", 0.0035, 0.0001, 0.9982], ["Si", 0.1595, 0.3316, 0.9972], ["Si", 0.3312, 0.6673, 0.9997], ["Si", 0.3366, 0.1673, 0.0012], ["Si", 0.4955, 0.4981, 0.0008], ["Si", 0.6661, 0.8295, 0.0007], ["Si", 0.5018, 0.9994, 0.0006], ["Si", 0.6654, 0.3363, 0.0014], ["Si", 0.8305, 0.6655, 0.9996], ["Si", 0.829, 0.165, 0.9994], ["C", 0.165, 0.6667, 0.0147], ["C", 0.3347, 0.9995, 0.015], ["C", 0.1675, 0.1684, 0.013], ["C", 0.3276, 0.498, 0.0132], ["C", 0.5003, 0.8322, 0.0141], ["C", 0.4988, 0.3341, 0.0154], ["C", 0.6645, 0.6645, 0.0151], ["C", 0.8343, 0.9997, 0.0128], ["C", 0.6659, 0.1676, 0.0147], ["C", 0.8343, 0.5013, 0.0141], ["C", 0.9976, 0.8329, 0.0142], ["C", 0.9959, 0.3308, 0.0139], ["Si", 0.1661, 0.6664, 0.0578], ["Si", 0.3339, 0.9999, 0.058], ["Si", 0.1667, 0.1674, 0.0569], ["Si", 0.3316, 0.4991, 0.057], ["Si", 0.4999, 0.8328, 0.0575], ["Si", 0.4995, 0.3334, 0.0581], ["Si", 0.6663, 0.6662, 0.0578], ["Si", 0.834, 0.0001, 0.057], ["Si", 0.6668, 0.1669, 0.0577], ["Si", 0.8338, 0.5004, 0.0575], ["Si", 0.999, 0.8332, 0.0575], ["Si", 0.9991, 0.3326, 0.0573], ["C", 0.1667, 0.5, 0.0719], ["C", 0.3333, 0.8333, 0.0719], ["C", 0.1667, 1.0, 0.0719], ["C", 0.3333, 0.3333, 0.0719], ["C", 0.5, 0.6667, 0.0719], ["C", 0.5, 0.1667, 0.0719], ["C", 0.6667, 0.5, 0.0719], ["C", 0.8333, 0.8333, 0.0719], ["C", 0.6667, 1.0, 0.0719], ["C", 0.8333, 0.3333, 0.0719], ["C", 0.0, 0.6667, 0.0719], ["C", 0.0, 0.1667, 0.0719], ["Si", 0.1667, 0.5, 0.1153], ["Si", 0.3333, 0.8333, 0.1153], ["Si", 0.1667, 1.0, 0.1153], ["Si", 0.3333, 0.3333, 0.1153], ["Si", 0.5, 0.6667, 0.1153], ["Si", 0.5, 0.1667, 0.1153], ["Si", 0.6667, 0.5, 0.1153], ["Si", 0.8333, 0.8333, 0.1153], ["Si", 0.6667, 1.0, 0.1153], ["Si", 0.8333, 0.3333, 0.1153], ["Si", 0.0, 0.6667, 0.1153], ["Si", 0.0, 0.1667, 0.1153], ["C", 0.1667, 0.6667, 0.1297], ["C", 0.3333, 0.0, 0.1297], ["C", 0.1667, 0.1667, 0.1297], ["C", 0.3333, 0.5, 0.1297], ["C", 0.5, 0.8333, 0.1297], ["C", 0.5, 0.3333, 0.1297], ["C", 0.6667, 0.6667, 0.1297], ["C", 0.8333, 0.0, 0.1297], ["C", 0.6667, 0.1667, 0.1297], ["C", 0.8333, 0.5, 0.1297], ["C", 0.0, 0.8333, 0.1297], ["C", 0.0, 0.3333, 0.1297], ["Si", 0.1667, 0.6667, 0.1729], ["Si", 0.3333, 0.0, 0.1729], ["Si", 0.1667, 0.1667, 0.1729], ["Si", 0.3333, 0.5, 0.1729], ["Si", 0.5, 0.8333, 0.1729], ["Si", 0.5, 0.3333, 0.1729], ["Si", 0.6667, 0.6667, 0.1729], ["Si", 0.8333, 0.0, 0.1729], ["Si", 0.6667, 0.1667, 0.1729], ["Si", 0.8333, 0.5, 0.1729], ["Si", 0.0, 0.8333, 0.1729], ["Si", 0.0, 0.3333, 0.1729], ["C", 1.0, 0.5, 0.1872], ["C", 0.1667, 0.8333, 0.1872], ["C", 0.0, 0.0, 0.1872], ["C", 0.1667, 0.3333, 0.1872], ["C", 0.3333, 0.6667, 0.1872], ["C", 0.3333, 0.1667, 0.1872], ["C", 0.5, 0.5, 0.1872], ["C", 0.6667, 0.8333, 0.1872], ["C", 0.5, 1.0, 0.1872], ["C", 0.6667, 0.3333, 0.1872], ["C", 0.8333, 0.6667, 0.1872], ["C", 0.8333, 0.1667, 0.1872], ["Si", 1.0, 0.5, 0.2305], ["Si", 0.1667, 0.8333, 0.2305], ["Si", 0.0, 0.0, 0.2305], ["Si", 0.1667, 0.3333, 0.2305], ["Si", 0.3333, 0.6667, 0.2305], ["Si", 0.3333, 0.1667, 0.2305], ["Si", 0.5, 0.5, 0.2305], ["Si", 0.6667, 0.8333, 0.2305], ["Si", 0.5, 1.0, 0.2305], ["Si", 0.6667, 0.3333, 0.2305], ["Si", 0.8333, 0.6667, 0.2305], ["Si", 0.8333, 0.1667, 0.2305], ["C", 0.1667, 0.6667, 0.245], ["C", 0.3333, 0.0, 0.245], ["C", 0.1667, 0.1667, 0.245], ["C", 0.3333, 0.5, 0.245], ["C", 0.5, 0.8333, 0.245], ["C", 0.5, 0.3333, 0.245], ["C", 0.6667, 0.6667, 0.245], ["C", 0.8333, 0.0, 0.245], ["C", 0.6667, 0.1667, 0.245], ["C", 0.8333, 0.5, 0.245], ["C", 0.0, 0.8333, 0.245], ["C", 0.0, 0.3333, 0.245], ["H", 0.1667, 0.6667, 0.2695], ["H", 0.3333, 0.0, 0.2695], ["H", 0.1667, 0.1667, 0.2695], ["H", 0.3333, 0.5, 0.2695], ["H", 0.5, 0.8333, 0.2695], ["H", 0.5, 0.3333, 0.2695], ["H", 0.6667, 0.6667, 0.2695], ["H", 0.8333, 0.0, 0.2695], ["H", 0.6667, 0.1667, 0.2695], ["H", 0.8333, 0.5, 0.2695], ["H", 0.0, 0.8333, 0.2695], ["H", 0.0, 0.3333, 0.2695], ["O", 0.9943, 0.4839, 0.6624], ["O", 0.0011, 0.7307, 0.7207], ["O", 0.4899, 0.4664, 0.8392], ["Hf", 0.9813, 0.3248, 0.9301], ["Zr", 0.5549, 0.3898, 0.695], ["Hf", 0.8166, 0.5357, 0.7455], ["O", 0.2055, 0.1728, 0.901], ["O", 0.5754, 0.6053, 0.7733], ["O", 0.8953, 0.1111, 0.9094], ["O", 0.3013, 0.3623, 0.7854], ["O", 0.0201, 0.5393, 0.9064], ["O", 0.04, 0.6272, 0.7769], ["O", 0.4889, 0.4806, 0.8985], ["O", 0.169, 0.8435, 0.9641], ["O", 0.8064, 0.1589, 0.7232], ["O", 0.299, 0.7038, 0.8985], ["Hf", 0.0897, 0.6433, 0.6931], ["Hf", 0.624, 0.6474, 0.8661], ["O", 0.0122, 0.5009, 0.9622], ["O", 0.3215, 0.677, 0.9625], ["O", 0.1977, 0.8726, 0.9078], ["Hf", 0.5032, 0.4233, 0.7951], ["O", 0.8163, 0.6619, 0.9623], ["Hf", 0.1223, 0.3111, 0.8069], ["O", 0.7803, 0.2983, 0.9137], ["Hf", 0.0782, 0.8753, 0.7584], ["Zr", 0.8436, 0.8059, 0.6961], ["O", 0.1609, 0.5177, 0.7124], ["Hf", 0.9677, 0.3183, 0.6979], ["O", 0.9421, 0.1502, 0.8334], ["Zr", 0.5692, 0.7737, 0.7586], ["O", 0.496, 0.5104, 0.6643], ["O", 0.353, 0.0632, 0.8511], ["O", 0.1283, 0.3244, 0.9599], ["Hf", 0.8173, 0.9222, 0.8268], ["O", 0.9504, 0.5452, 0.8488], ["Zr", 0.177, 0.6914, 0.9364], ["O", 0.4023, 0.7497, 0.7825], ["O", 0.0893, 0.8364, 0.8147], ["Hf", 0.0377, 0.1447, 0.8739], ["O", 0.1689, 0.5092, 0.8231], ["O", 0.6681, 0.8193, 0.9625], ["Hf", 0.6496, 0.6274, 0.9359], ["O", 0.2751, 0.0571, 0.7269], ["O", 0.6924, 0.8462, 0.6666], ["Hf", 0.4089, 0.291, 0.8749], ["Hf", 0.4493, 0.1013, 0.7502], ["O", 0.8463, 0.6777, 0.6631], ["O", 0.7421, 0.8924, 0.7239], ["Hf", 0.7038, 0.9635, 0.9272], ["O", 0.4735, 0.6899, 0.7184], ["O", 0.6573, 0.3388, 0.9642], ["O", 0.5194, 0.9986, 0.6657], ["O", 0.5915, 0.3083, 0.7346], ["Hf", 0.3678, 0.9248, 0.8808], ["O", 0.6588, 0.3404, 0.6641], ["O", 0.0042, 0.9663, 0.7255], ["O", 0.7067, 0.5883, 0.7149], ["O", 0.631, 0.8241, 0.8468], ["O", 0.7309, 0.4646, 0.789], ["O", 0.8167, 0.1593, 0.9609], ["O", 0.0114, 0.996, 0.6666], ["O", 0.8295, 0.1641, 0.6655], ["Hf", 0.8092, 0.4612, 0.8848], ["Hf", 0.8991, 0.6374, 0.8113], ["O", 0.275, 0.7735, 0.8457], ["O", 0.6166, 0.3377, 0.8686], ["O", 0.1591, 0.3312, 0.6658], ["Hf", 0.1472, 0.5646, 0.8676], ["O", 0.3128, 0.6541, 0.6638], ["O", 0.3566, 0.3508, 0.7114], ["O", 0.0253, 0.0025, 0.9607], ["Hf", 0.9143, 0.0789, 0.7509], ["Hf", 0.1838, 0.1445, 0.6983], ["O", 0.7773, 0.7015, 0.833], ["O", 0.161, 0.8112, 0.6646], ["O", 0.519, 0.0057, 0.9628], ["O", 0.9014, 0.4553, 0.7163], ["O", 0.4177, 0.1387, 0.9071], ["Zr", 0.5792, 0.1785, 0.9348], ["O", 0.5277, 0.9802, 0.7336], ["O", 0.9849, 0.259, 0.7747], ["O", 0.5635, 0.9978, 0.904], ["Hf", 0.2295, 0.7235, 0.8008], ["O", 0.9432, 0.9414, 0.8636], ["O", 0.7583, 0.941, 0.7828], ["Zr", 0.1945, 0.0348, 0.9342], ["O", 0.35, 0.1581, 0.9636], ["O", 0.0751, 0.0445, 0.7835], ["Hf", 0.2412, 0.0587, 0.8142], ["O", 0.8751, 0.7343, 0.7708], ["O", 0.4958, 0.4994, 0.9637], ["Hf", 0.3393, 0.5256, 0.6948], ["O", 0.6567, 0.7802, 0.9059], ["O", 0.7651, 0.6107, 0.8976], ["O", 0.4306, 0.1977, 0.7909], ["O", 0.2838, 0.9284, 0.7775], ["O", 0.0686, 0.2235, 0.7187], ["Hf", 0.6533, 0.9937, 0.6968], ["O", 0.0932, 0.3652, 0.8864], ["O", 0.2194, 0.2146, 0.8408], ["O", 0.341, 0.1845, 0.6656]]}, "definitions": "The barrier for holes is the channel's valence edge less the insulator's, and that for electrons is the insulator's conduction edge less the channel's. By our own rule, the glass's valence edge passes over one filled level for every 20 anions, which in oxides usually puts it 0.2 to 0.7 eV under the highest, and with nitrogen can put it further. Its conduction edge passes over up to as many empty levels that are spread over fewer than ten atoms.", "run_times": ["r²SCAN and HSE06 on the channel's crystal (8 atoms): 8 s on 16 vCPUs (Intel Xeon).", "melt, quench and vibrations of the glass with PET-MAD, 6 runs (105 atoms): 1,433 to 2,146 s each on 4 vCPUs (AMD EPYC).", "r²SCAN relaxation of the glass in the DFT code, 6 runs (105 atoms): 159 to 619 s each on 16 vCPUs (AMD EPYC, Intel Xeon).", "levels of the glass in the DFT code, once with HSE06 and twice with dielectric-dependent PBE0, 6 runs (105 atoms): 418 to 557 s each on 16 vCPUs (AMD EPYC).", "melt and quench of the insulator on the channel with PET-MAD, 10 runs (270 atoms): 1,040 to 2,399 s each on 16 vCPUs (AMD EPYC, Intel Xeon).", "r²SCAN relaxation of the stack in the DFT code, 10 runs (366 atoms): 287 to 881 s each on 16 vCPUs (AMD EPYC, Intel Xeon)."]}